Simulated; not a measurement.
{"formula": "Fe3Ga2", "space_group": "R-3m", "property": "surface energy and work function", "of": {"face": "(0 0 0 1)", "termination": "half a plane of Fe, with Ga at 0.85 Å beneath it as cut"}, "method": {"name": "r²SCAN on a slab", "program": "dft", "known_error": "In our r²SCAN tests on four faces of Fe and Ni, work functions were 0.25 to 1.0 eV too low, and Fe's mean surface energy matched measurement; other magnets' are untested."}, "notes": ["The slab was started in the crystal's magnetic order, and no other was tried at the face.", "The surface stress is rough: in our test on one face of a metal, it went from 0.8 to 1.9 N/m with the mesh and the thickness.", "The moments are sizes, for each element's outermost atoms, however deep those lie. Each is within a sphere whose radius is about 0.4 of its atom's shortest bond, so a change in that bond at the face changes the value by that alone.", "The cut leaves half of one plane on each side, and a face that ends in a whole plane can have very different values.", "The cut breaks 33.8 Fe–Ga (2.53 to 2.66 Å), 20.3 Ga–Ga (2.93 Å) and 6.8 Fe–Fe (2.46 Å) bonds per nm², for the two new faces together.", "The slab is bare and stoichiometric. A learned potential (PET-OMat) chose its cut and starting positions, from which r²SCAN relaxed it. A reconstruction may have been missed, and no other thickness was tried.", "The remaining notes are on the crystal's structure and ground state.", "r²SCAN puts the magnetic metals Cr, Fe and Co too low in energy beside many of their compounds, so one that has been made can seem unstable, most of all where that element is among its competing phases.", "r²SCAN can give a metal moments that are too large, or that the real one lacks, and can choose the wrong order."], "values": {"surface_energy_J_per_m2": 1.46, "work_function_eV": 4.12, "tensile_surface_stress_averaged_over_directions_N_per_m": 1.9, "outer_atoms_move_out_from_slab_middle_A": {"Fe": -0.51}, "moment_within_spheres_of_topmost_atoms_μB": {"Fe": 2.85}, "their_moment_within_spheres_in_the_crystal_μB": {"Fe": 2.56}}, "structure": {"cell": {"a": 4.134, "c": 12.832}, "sites": [["Fe", "3a", 0, 0, 0], ["Fe", "6c", 0, 0, 0.1918], ["Ga", "6c", 0, 0, 0.3993]], "relaxed_in": "r²SCAN", "starting_structure": "a calculated one from the Alexandria database", "slab": {"atoms": 30, "thickness_A": 12.8, "surface_cell": {"a": 4.13, "b": 7.16, "gamma": 90.0}}}, "ground_state": {"method": "r²SCAN", "program": "dft", "energy_above_hull_meV_per_atom": 50, "magnetic_order": "ferromagnetic"}, "run_times": {"this_property": ["The learned potential PET-OMat, first guess at the structure, which DFT may not use (5 atoms): 9 s on 4 vCPUs (AMD EPYC).", "The learned potential PET-OMat, screening and relaxations of candidate slabs, 3 runs (at most 96 atoms): from 24 s (1 face) to 3.0 min (15 faces) on 16 vCPUs, summing to 3.9 min.", "r²SCAN relaxation in a fixed cell, 3 runs (spin-polarised, cell with vacuum, 5 steps): from 62 s (30 atoms, 54 k-points) to 96 s (20 atoms, 81 k-points) on 16 vCPUs, summing to 3.7 min.", "r²SCAN single point, 6 runs (spin-polarised): from 55 s (5 atoms, 3,584 k-points) to 98 s (10 atoms, 1,792 k-points) on 16 vCPUs (AMD EPYC), summing to 7.1 min.", "Together these used 3.9 vCPU-hours.", "These runs were for 3 cuts of its faces together."]}}